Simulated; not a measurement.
{"formula": "Sr6N2Te3", "space_group": "I4/mmm", "property": "dielectric response", "method": {"name": "r²SCAN perturbation theory for the field, and r²SCAN+rVV10 finite displacements for the vibrations, at 0 K", "program": "dft", "known_error": "In our tests against measurements, in r²SCAN, electronic permittivities of main-group and closed-shell compounds were typically 4% too high (65 crystals), and static ones under 20 were 4% off (85, mostly measured at room temperature)."}, "notes": ["In our tests on crystals that have gaps under 1.5 eV and no Pb or Bi, the electronic permittivity was up to 40% off.", "The indices and the reflectance, at normal incidence, hold well below the gap and above the vibrations, and the polarisability is by Clausius and Mossotti's relation. A single permittivity is a mean over directions, and the single index and the reflectance follow from the mean electronic permittivity. The principal indices are listed lowest first, and the birefringence is their spread.", "Tensors have x along a and y in the plane of a and b, and a Born tensor is that of the atom at its site's listed position, with a row for each direction of the field. An element's sites are numbered in the structure's order.", "The listed frequencies are harmonic, at Γ and transverse, with each degenerate set given once. Stability away from Γ wasn't calculated.", "The values leave out spin–orbit coupling.", "The remaining notes are on the crystal's structure and ground state.", "Without spin–orbit coupling, a narrow gap in r²SCAN+rVV10 of a compound of Sb, Te, Hg or Tl can be too wide as well as too narrow."], "caution": "Some of these results are doubtful; see the notes after them.", "structure": {"cell": {"a": 5.017, "c": 26.652}, "sites": [["Sr", "4e", 0, 0, 0.3079], ["Sr", "8g", 0, 0.5, 0.0852], ["N", "4e", 0, 0, 0.3957], ["Te", "2a", 0, 0, 0], ["Te", "4e", 0, 0, 0.179]], "relaxed_in": "r²SCAN+rVV10", "starting_structure": "a calculated one from the Alexandria database"}, "values": {"static_permittivity": 15.1, "electronic_permittivity": 5.79, "ionic_permittivity": 9.29, "refractive_index": 2.41, "principal_refractive_indices": [2.38, 2.38, 2.455], "birefringence": 0.075, "reflectance_below_the_gap": 0.17, "electronic_polarisability_Å3_per_formula_unit": 49.2, "static_permittivity_tensor": [[17.3, 0, 0], [0, 17.3, 0], [0, 0, 10.7]], "electronic_permittivity_tensor": [[5.66, 0, 0], [0, 5.66, 0], [0, 0, 6.03]], "born_charges_e": [{"site": "Sr1", "mean": 2.25, "tensor": [[2.17, 0, 0], [0, 2.17, 0], [0, 0, 2.4]]}, {"site": "Sr2", "mean": 2.39, "tensor": [[2.65, 0, 0], [0, 2.4, 0], [0, 0, 2.12]]}, {"site": "N", "mean": -3.64, "tensor": [[-4.04, 0, 0], [0, -4.04, 0], [0, 0, -2.84]]}, {"site": "Te1", "mean": -2.16, "tensor": [[-1.72, 0, 0], [0, -1.72, 0], [0, 0, -3.03]]}, {"site": "Te2", "mean": -2.3, "tensor": [[-2.31, 0, 0], [0, -2.31, 0], [0, 0, -2.28]]}], "infrared_active_frequencies_cm-1": [62, 85, 95, 105, 120, 154, 180, 269, 436], "permittivity_that_each_adds": [0.55, 2.97, 0.54, 0.61, 0.62, 0.31, 0.03, 3.31, 0.34], "other_optical_frequencies_cm-1": [38, 82, 83, 85, 90, 95, 101, 153, 168, 270, 470], "highest_polar_longitudinal_frequency_cm-1": 473}, "ground_state": {"method": "r²SCAN+rVV10", "program": "dft", "energy_above_hull_meV_per_atom": 70, "magnetic_order": "none"}, "notes_on_the_results": {"notes": ["The least direct gap is only 1.06 eV in r²SCAN+rVV10, whose gaps are usually too narrow, so the electronic permittivity and the figures that grow with it may be too large. In our tests r²SCAN's ε∞ was 7% above measurement in GaAs, but 29% in Cu₂O, whose band edge has d states.", "Of the 9.29 that the ions add to the mean permittivity, 3.31 comes from the vibration at 269 cm⁻¹ (kinetic energy 94% N) and 2.97 from that at 85 cm⁻¹ (54% Sr and 46% Te). The lowest vibration that adds 0.1 or more is at 62 cm⁻¹ (60% Te and 40% Sr), and adds 0.55. The polar vibrations' mean frequency, weighted by what each adds and taken over inverse squares, is 110 cm⁻¹.", "The lowest optical vibration's kinetic energy is 55% Sr and 42% Te, and the highest one's 93% N.", "The structure's symmetry forbids piezoelectricity.", "The remaining notes are on the crystal's structure and ground state.", "The crystal lies 70 meV per atom above another structure of this formula, one built by analogy with a form of Ca₆N₂Te₃, in space group R-3c."]}, "run_times": {"this_property": ["r²SCAN+rVV10 finite-difference Γ-point phonons with their ground state (11 atoms, 72 k-points): 50 s on 16 vCPUs (AMD EPYC).", "r²SCAN DFPT permittivity and Born charges with their ground state (11 atoms, 72 k-points, further k-points of its own for the field's response): 33 s on 16 vCPUs (AMD EPYC).", "Together these used 22 vCPU-minutes."]}}